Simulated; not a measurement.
{"formula": "Sc6PuO12", "space_group": "R-3", "property": "relaxed structure and formation energy", "method": {"name": "r²SCAN", "program": "dft", "known_error": "On compounds of Pa to Cm in our tests, with or without rVV10, it missed over 50 measured formation enthalpies by 0.07 to 0.08 eV per atom and 147 volumes by 2.2% on average."}, "notes": ["A learned potential took the relaxation's first steps, and DFT finished it. No distortion of lower symmetry was looked for, except any that an order of spins or orbitals brings, so the crystal may be unstable against one.", "The values with spin–orbit coupling rest on a further run, with no atom moved and the spins started along c. All the others leave it out. With Pa to Cm we haven't tested the coupling's effect on the formation energy against measurement, and it can differ much between functionals and between programs.", "The hull is built from a list of measured and predicted phases of these elements, in the same method. Most of those were relaxed by a learned potential and then loosely by DFT, which in a few left the potential's cell as it was.", "In our tests the cohesive energies of 22 transition metals missed by 0.4 eV per atom on average, and a compound carries its elements' errors in proportion.", "In our tests the cohesive energies of Th to Cm missed by up to 1 eV per atom.", "The density takes Pu's mass number as 244.", "A label such as O1 counts that element's sites, in the structure's order.", "Our list of phases has no other structure of this formula, so none was compared.", "A partly filled 5f shell has several states in r²SCAN, and a calculation can end in one that is up to 0.1 eV per atom above the lowest, with another gap and another ranking of the magnetic orders.", "The moments on plutonium are the spins alone, without the orbital moment, which opposes the spin and is usually as large or larger. The real moments on plutonium, and their order, may be quite different, or they may vanish.", "Plutonium has no stable isotope, so this crystal is radioactive.", "r²SCAN can choose the wrong magnetic order, or give one to a crystal that really has none."], "caution": "Some of these results are doubtful; see the notes after them.", "values": {"formation_energy_eV_per_atom": -3.595, "energy_above_hull_meV_per_atom": 17, "cohesive_energy_eV_per_atom": 6.83, "band_gap_eV": 0.96, "gap_is_direct": true, "least_direct_gap_eV": 0.96, "density_g_per_cm3": 5.23, "volume_Å3_per_atom": 11.79, "magnetic_order": "ferromagnetic", "kind_of_order_is_decided_in_this_method": false, "net_moment_μB_per_formula_unit": 2.0, "formation_energy_with_spin_orbit_eV_per_atom": -3.624, "band_gap_with_spin_orbit_eV": 0.89, "dimensions_of_bonding": 3, "is_polar": false, "nearest_neighbours_Å": {"Pu–O": 2.05, "Sc–O": 2.06}, "neighbours": {"Sc": "7 O (6 at 2.06 to 2.17 and 1 at 2.76 Å)", "Pu": "6 O at 2.05 Å [PuO₆ octahedron, angles 85 to 95°]", "O1": "1 Pu at 2.05 Å and 3 Sc (2 at 2.17 and 1 at 2.76 Å)", "O2": "4 Sc at 2.06 to 2.16 Å"}, "shortest_distances_of_other_pairs_Å": {"Sc–Sc": 3.25, "Sc–Pu": 3.54}, "lowest_mixture_of_other_formulas": [{"formula": "Sc2O3", "space_group": "Ia-3", "share_of_atoms": 0.789, "formation_energy_eV_per_atom": -3.857, "structure_is_from": "the Materials Project"}, {"formula": "PuO2", "space_group": "Fm-3m", "share_of_atoms": 0.158, "formation_energy_eV_per_atom": -3.581, "structure_is_from": "the Materials Project"}, {"formula": "O2", "space_group": "C2/m", "share_of_atoms": 0.053, "formation_energy_eV_per_atom": -0.028, "structure_is_from": "the Materials Project"}], "energy_above_that_mixture_meV_per_atom": 17}, "structure": {"cell": {"a": 9.394, "c": 8.795}, "sites": [["Sc", "18f", 0.0294, 0.246, 0.6367], ["Pu", "3a", 0, 0, 0], ["O", "18f", 0.023, 0.1967, 0.8787], ["O", "18f", 0.0234, 0.2143, 0.3929]], "relaxed_in": "r²SCAN", "before_relaxation": {"source": "a calculated one from the Alexandria database", "space_group": "R-3", "cell": {"a": 9.468, "c": 8.876}, "sites": [["Sc", "18f", 0.0288, 0.2456, 0.6362], ["Pu", "3a", 0, 0, 0], ["O", "18f", 0.021, 0.1951, 0.8779], ["O", "18f", 0.0229, 0.214, 0.3929]]}}, "notes_on_the_results": {"notes": ["The lowest orders that were compared lie within 1 meV per magnetic atom of each other, so in this method the crystal would order only below about 10 K, if at all, unless other pairs of spins couple more strongly.", "Through its 7 O, Sc shares edges with 8 Sc and 1 Pu, and corners with 2 Sc and 1 Pu. Through its 6 O, Pu shares edges with 6 Sc, and corners with 6 Sc.", "The formation energy is relative to hcp Sc (ferromagnetic in r²SCAN, unlike the real metal; the moments lower that metal by about 40 meV per Sc atom), distorted δ-Pu (not its usual form, antiferromagnetic in r²SCAN, unlike the real metal) and O₂ molecules.", "The magnetic order is undecided, since the lowest states are too close to rank with confidence.", "A distortion to a lower symmetry strains the crystal by up to 0.6% and shifts atoms by up to 0.03 Å, which is averaged out in the structure that is given. Before that averaging, Pu has 6 O (2 at 2.02, 2 at 2.06 and 2 at 2.07 Å).", "The band gap is direct, at the zone-boundary point k = (0, 1, 0.5). Both edges of the gap belong to the majority spin. The conduction bands are as low at the zone-boundary point k = (0.5, 0.5, 0), to within 0.01 eV. r²SCAN puts the filled 5f levels of plutonium too high and the empty ones too low, so the real gap may be much wider than r²SCAN's, as it was by 1.5 to 2 eV in our tests of three dioxides. Here k is in the reciprocal axes of the conventional cell."]}, "run_times": {"relaxation_and_ground_state": ["The learned potential PET-OMat, first guess at the structure, which DFT may not use (19 atoms): 10 s on 4 vCPUs (AMD EPYC).", "r²SCAN single point, 3 runs (19 atoms): from 14 s (100 k-points, light settings) to 35 s (54 k-points, spin-polarised) on 4 vCPUs (Intel Xeon), summing to 82 s.", "r²SCAN single point, 35 runs (spin-polarised): from 8 s (19 atoms, 112 k-points, light settings) to 2.6 min (38 atoms, 80 k-points) on 16 vCPUs, summing to 30 min.", "r²SCAN relaxation, 3 runs (spin-polarised): from 99 s (19 atoms, 160 k-points, 5 steps) to 6.6 min (38 atoms, 50 k-points, 13 steps) on 16 vCPUs, summing to 12 min.", "r²SCAN single point with band energies, 3 runs (19 atoms, spin-polarised): from 45 s (60 k-points, bands at 17 k-points) to 2.3 min (200 k-points, bands at 347 k-points) on 16 vCPUs (Intel Xeon), summing to 4.6 min.", "r²SCAN+SOC single point with band energies (19 atoms, 60 k-points, bands at 17 k-points): 2.4 min on 16 vCPUs (AMD EPYC).", "Together these used 13 vCPU-hours."]}}